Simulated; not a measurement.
{"formula": "CaLaON", "space_group": "P4/mmm", "property": "infrared spectrum", "method": {"name": "r²SCAN, from the harmonic vibrations at Γ and the Born charges", "program": "dft", "known_error": "In our tests of r²SCAN on 200 measured infrared and Raman lines of 41 crystals, half of the frequencies were within 1.6% and nine in ten within 7%, soft ones worst, but no intensity was compared with a measurement."}, "notes": ["Only a few kinds of bond are examined in naming a mode's motion, so it may also stretch others.", "The lines are at their harmonic, transverse frequencies. Stability away from Γ wasn't calculated. Intensities are areas, averaged over directions and for a mole of the formula as it's written. A relative one has the largest as 100. Brackets give the direction of the field that is absorbed. Only the main shares of the kinetic energy are given."], "caution": "The crystal's structure or ground state is in some doubt; see the notes after the results.", "values": {"infrared_active_lines": 6, "strongest_line_cm-1": 88, "its_intensity_km_per_mol": 3519, "total_intensity_km_per_mol": 6155, "highest_polar_longitudinal_frequency_cm-1": 528, "lines": [{"frequency_cm-1": 78, "symmetry": "A2u (∥ c)", "relative_intensity": 44, "raman_active": false, "kinetic_energy": "N 75%", "motion": "stretches Ca–N"}, {"frequency_cm-1": 88, "symmetry": "Eu (⊥ c)", "relative_intensity": 100, "raman_active": false, "kinetic_energy": "N 49%, O 29%, La 21%"}, {"frequency_cm-1": 131, "symmetry": "Eu (⊥ c)", "relative_intensity": 4, "raman_active": false, "kinetic_energy": "Ca 58%, O 32%"}, {"frequency_cm-1": 201, "symmetry": "Eu (⊥ c)", "relative_intensity": 20, "raman_active": false, "kinetic_energy": "N 42%, O 31%, Ca 21%"}, {"frequency_cm-1": 228, "symmetry": "A2u (∥ c)", "relative_intensity": 0, "raman_active": false, "kinetic_energy": "Ca 57%, La 27%, O 16%", "motion": "stretches La–O and Ca–N"}, {"frequency_cm-1": 354, "symmetry": "A2u (∥ c)", "relative_intensity": 7, "raman_active": false, "kinetic_energy": "O 65%, N 18%, Ca 16%", "motion": "stretches La–O"}]}, "structure": {"cell": {"a": 3.635, "c": 5.031}, "sites": [["Ca", "1a", 0, 0, 0], ["La", "1d", 0.5, 0.5, 0.5], ["O", "1c", 0.5, 0.5, 0], ["N", "1b", 0, 0, 0.5]], "relaxed_in": "r²SCAN", "starting_structure": "a calculated one from the Open Quantum Materials Database"}, "ground_state": {"method": "r²SCAN", "program": "dft", "energy_above_hull_meV_per_atom": 71, "magnetic_order": "none"}, "notes_on_the_results": {"notes": ["By symmetry, the optical modes are 3A2u + 3Eu, seen in infrared spectra alone.", "The Born charges, as means over directions and each element's atoms, are 2.41 for Ca, 4.51 for La, −2.63 for O and −4.29 for N. A line's dipole needn't follow from the mean Born charges, since their principal values run from −3.56 to −2.16 for O and from −4.82 to −3.22 for N.", "The remaining notes are on the crystal's structure and ground state.", "In r²SCAN, a gap as narrow as this crystal's is often half the real one, or less."]}, "run_times": {"this_property": ["r²SCAN DFPT Γ-point phonons, permittivity and Born charges with their ground state (4 atoms, 576 k-points, further k-points of its own for the field's response): 13 s on 16 vCPUs (AMD EPYC).", "r²SCAN DFPT Γ-point phonons with their ground state (4 atoms, 2,268 k-points): 19 s on 16 vCPUs (AMD EPYC).", "Together these used 8.5 vCPU-minutes."]}}